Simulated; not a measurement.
{"formula": "RaLuFe4O7", "space_group": "P1", "property": "effective masses", "method": {"name": "r²SCAN+U without spin–orbit coupling or phonons, as the bare bands' conductivity masses, averaged over each edge's carriers at 300 K", "program": "The DFT code and BoltzTraP2 26.3.1"}, "notes": ["A carrier's mass is the harmonic mean over directions.", "The distance to the next band is the least at one k-point, among the states within 0.1 eV of the edge.", "r²SCAN puts lutetium's filled 4f level too high, so it may form the valence top here or mix into it, where a real crystal's doesn't.", "The moments are held in their order, which a real crystal may have lost at 300 K. Another order, even of nearly the same energy, can halve or double a heavy mass.", "Values are capped at 50 mₑ. A heavier mass is only rough, and the interpolation's noise can make it far too light.", "These masses can depend strongly on the U, and with the same U two codes differed by a quarter in one of our tests. Real carriers in such a crystal may hop as small polarons, which are left out.", "The remaining notes are on the crystal's structure and ground state.", "Nearly all the compounds of Ra from which the hull is built are copies of like elements' compounds, so a missing competing phase is likelier than usual.", "In our tests on oxides, the gap in r²SCAN with a U missed measured ones by 0.5 eV on average, and was about as often too wide as too narrow.", "r²SCAN+U can choose the wrong magnetic order, or give one to a crystal that really has none.", "With a U, an order of the d orbitals can distort a crystal far more than it really does."], "caution": "Some of these results are doubtful; see the notes after them.", "values": {"electron_mass_mₑ": 32, "electron_masses_by_direction_mₑ": {"at 4° from b": 21, "at 5° from a": 38, "at 6° from the normal to the ab plane": "over 50"}, "electron_density_of_states_mass_mₑ": 8.0, "effective_density_of_conduction_states_at_300_K_per_cm3": 5.7e+20, "distance_to_the_next_conduction_band_of_its_spin_eV": 0.02, "hole_mass_mₑ": 25, "hole_masses_by_direction_mₑ": {"at 16° from a": 16, "at 20° from the normal to the ab plane": 35, "at 21° from the normal to the ac plane": 38}, "hole_density_of_states_mass_mₑ": 12, "effective_density_of_valence_states_at_300_K_per_cm3": 1.1e+21, "distance_to_the_next_valence_band_of_its_spin_eV": 0.1}, "structure": {"cell": {"a": 6.268, "b": 6.319, "c": 6.358, "alpha": 60.44, "beta": 60.57, "gamma": 89.8}, "sites": [["Ra", "1a", 0, 0, 0], ["Lu", "1a", 0.2427, 0.7546, 0.4971], ["Fe", "1a", 0.1032, 0.378, 0.277], ["Fe", "1a", 0.6191, 0.3618, 0.747], ["Fe", "1a", 0.6221, 0.8861, 0.7459], ["Fe", "1a", 0.628, 0.3737, 0.2383], ["O", "1a", 0.0099, 0.009, 0.5308], ["O", "1a", 0.461, 0.9925, 0.0129], ["O", "1a", 0.4627, 0.4712, 0.503], ["O", "1a", 0.4954, 0.4948, 0.0028], ["O", "1a", 0.5466, 0.0094, 0.4415], ["O", "1a", 0.9807, 0.5636, 0.4622], ["O", "1a", 0.9931, 0.5147, 0.9912]], "relaxed_in": "r²SCAN+U (U = 2.5 eV on Fe)", "starting_structure": "a guess, made by putting other elements into another crystal's structure, with its cell estimated from like compounds, by learned potentials and a fit to DFT's volumes"}, "ground_state": {"method": "r²SCAN+U", "program": "dft", "energy_above_hull_meV_per_atom": 31, "magnetic_order": "antiferromagnetic"}, "notes_on_the_results": {"notes": ["Electrons: 20.6 mₑ at 4° from b, 37.7 at 5° from a and 54 at 6° from the normal to the ab plane, with a harmonic mean of 32.1. Their density-of-states mass, with all bands and valleys, is 8.02 mₑ. At the edge's own wavevector, the next band of its spin lies 0.05 eV higher. Among the states within 0.1 eV of the edge, that vertical distance falls to about 0.02 eV.", "The magnetic cell is twice as large as the crystal's primitive cell. That folds the bands, so the next band can be the same one, brought from another wavevector.", "The remaining notes are on the crystal's structure and ground state.", "The crystal's relaxation began in space group I-4 with 13 atoms in the primitive cell, and didn't keep that symmetry.", "The lowest calculated mixture of competing phases rests on the fitted energy of Fe, with which that metal's compounds are usually off by 0.1 eV for each of its atoms, and seldom by over 0.3. Alloys and other metal-rich compounds of Fe are left out in r²SCAN+U, and one of them might lower the mixture."], "on_the_method": {"known_error": "We have no test on magnets or on bands as narrow as its electrons' and holes', whose masses depend strongly on the functional and the U, and whose real carriers often hop as small polarons."}}, "run_times": {"this_property": ["r²SCAN+U single point with band energies, 5 runs (26 atoms, 96 k-points, spin-polarised): from 4.1 min (bands at 152 k-points) to 42 min (bands at 320 k-points) on 16 vCPUs, summing to 67 min.", "BoltzTraP2, band interpolation and Boltzmann transport (26 atoms, 18 bands, 208 irreducible k-points): 8 s on 4 vCPUs (AMD EPYC).", "Together these used 18 vCPU-hours."]}}